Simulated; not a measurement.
{"formula": "NdB6", "space_group": "Pm-3m", "property": "optical response and colour of a metal", "method": {"name": "r²SCAN", "program": "our DFT code", "known_error": "In our tests on 21 metals, its reflectance near 633 nm missed the measured one by 4 percentage points in the median, but by 19 to 28 in copper, TiN and AuAl₂, and in an earlier test by 38 in VN."}, "notes": ["The spectrum is that of independent particles, without local fields or spin–orbit coupling. The free electrons' damping isn't calculated, but taken as 0.1 eV. The transitions between bands are smeared by 0.1 eV, and their lifetimes, which would smooth peaks and dips, are left out.", "A reflectance is a flat surface's at normal incidence, and the colour is that of its mirror reflection in daylight. They and ε are means over polarisations. The film is free-standing and has that mean ε, and the sunlight is AM1.5G. The sphere is far smaller than the wavelength, and a value for a range is a mean over photon energy. The dip is the lowest clear local minimum from 390 to 750 nm, and its place is only rough.", "The 4f electrons of Nd are held in the core, so every transition from or to them is missing.", "The lowest plasmon is taken as the first energy at which ε₁ rises through zero with an ε₂ under 2, or under 5 if that zero is sharp. The strongest peak of energy loss can lie far higher.", "The remaining notes are on the crystal's structure and ground state.", "Nd is calculated as trivalent, with its 4f electrons held in the core, so their moment and levels are left out. Its PAW file is pslibrary's, regenerated with an added f projector that was set by agreement with VASP."], "structure": {"cell": {"a": 4.129}, "sites": [["Nd", "1a", 0, 0, 0], ["B", "6f", 0.1998, 0.5, 0.5]], "relaxed_in": "r²SCAN", "starting_structure": "a measured one from the Crystallography Open Database"}, "values": {"unscreened_plasma_energy_of_free_electrons_eV": 5.95, "lowest_plasmon_eV": 1.97, "interband_onset_eV": null, "width_of_clear_window_above_plasmon_eV": 0.29, "reflectance_percent": {"450 nm": 25, "550 nm": 11, "633 nm": 20, "650 nm": 39}, "permittivity_at_633_nm": {"ε1": -0.1, "ε2": 1.0}, "dip_in_reflectance": {"wavelength_nm": 600, "reflectance_percent": 4}, "interband_ε2": {"0.5 eV": 8.3, "0.75 eV": 2.2, "1 eV": 0.84, "1.25 eV": 0.48, "1.5 eV": 0.49, "2 eV": 0.55, "3 eV": 5.4, "5 eV": 9.0}, "plasmonic_quality_−ε1/ε2_at_633_nm": 0.1, "colour_CIELAB": {"L*": 41, "a*": 13, "b*": -27, "C*": 30}, "sunlight_absorbed_by_an_opaque_piece_percent": 41, "daylight_through_a_10_nm_film_percent": 84, "absorption_of_a_small_sphere_in_water_um2_per_um3": {"400 to 700 nm": 14, "700 to 1350 nm": 24}, "mean_interband_ε2_from_800_to_2500_nm": 1.7}, "ground_state": {"method": "r²SCAN", "program": "our DFT code", "energy_above_hull_meV_per_atom": 0, "magnetic_order_without_4f_moments": "none"}, "notes_on_the_results": {"notes": ["With the transitions between bands, the lowest plasmon lies at 1.97 eV, where the mean ε₁ rises through zero and ε₂, with the free electrons' part, is 1.0.", "Up to 8 eV, the mean ε₂ of the transitions between bands has local peaks of 10 at 3.5 eV and 9.5 at 6.2 eV. It is already over 1 at 0.3 eV, the lowest energy that is looked at, so no onset is given. But it falls under 1 higher up. Counting only energies below 5 eV, it stays there longest from 0.95 eV, and that stretch ends at 2.25 eV. It stays under 1 from the plasmon up to 2.25 eV, which is a clear window of 0.29 eV.", "Between 0.5 and 5 eV, a small sphere of it in water absorbs with its most prominent peak at 1.73 eV, where its cross-section for each volume is 152 μm² per μm³ and ε is −3.5 + 1.2i. The sphere's plasmon needs ε₁ near −3.5 and a small ε₂."]}, "run_times": {"this_property": ["Our DFT code, r²SCAN single point with independent-particle optics (7 atoms, 864 k-points, 30 empty bands): 46 s on 4 vCPUs (AMD EPYC)."]}}